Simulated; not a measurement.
{"film": "Co", "face": "Co(0001)", "precursor": "CoH(PF3)4", "co_reactants": ["H2O"], "about": "A calculated cycle of thermal atomic layer deposition (ALD), in growth on one face of the film itself, so it says nothing of nucleation on another material. Its values are calculated, and use a measurement only where they say so. The precursor and the process may never have been tried, and volatility wasn't calculated. * marks an adsorbed species, (g) a gas and (s) a solid. Formulas show which atoms are joined, and no multiple bonds.", "caveat": "In rev-vdW-DF2's tests of this slab with Cl, CO and an adatom, a finer k-mesh than the energies' moved an energy of adsorption by up to 0.02 eV (1.2%), a wider cell (where the site was the same) by 0.01 eV (0.7%), and more held layers by 0.02 eV (0.9%), where the percentages are of those energies' mean size. r²SCAN+rVV10 makes the clean slab a stronger magnet than rev-vdW-DF2 does (1.80 μB an atom against 1.67), and can stand apart on it: counted from CH₄ and H₂, it puts a C atom 0.67 eV higher, against at most 0.13 on the pure metals without spin.", "series": ["Thermal ALD on Co(0001) with H2O, in which the metal's precursor changes", "Thermal ALD on Co(0001) from CoH(PF3)4, in which the co-reactant changes", "Thermal ALD from CoH(PF3)4 and H2O, in which the film or its face changes"], "conditions": "CoH(PF3)4 at 10 Pa for 2 s, then H2O at 100 Pa for 10 s, each followed by 5 s in vacuum.", "method": {"slab": "The slab was cut from the crystal at rev-vdW-DF2's lattice (a = 2.478, c = 4.003 Å), and is 6.0 Å thick, with its lowest 50% of atoms held. It's a magnet in rev-vdW-DF2, with up to 1.7 μB on an atom, and the learned potentials that proposed its structures take no spin.", "dft": "Plane-wave PAW DFT in our DFT code. Each adsorbed fragment and each step was calculated alone on a slab about 11 to 14 Å wide. Learned potentials proposed poses and paths, and rev-vdW-DF2 gave the structures and the adsorbates' harmonic vibrations. r²SCAN+rVV10, optB88-vdW and RPBE are single points on those. optB88-vdW is close kin to rev-vdW-DF2, so their agreement shows little. RPBE has no dispersion, and can leave a molecule unbound on those structures, which acts as a false barrier to its landing, so its kinetics means little for bulky precursors.", "network": "The steps were listed by rule: the loss of each ligand, the scissions of small fragments, chosen transfers of H and of ligands, and the ways to volatile products. A step outside that list may be faster. A metal complex or silane that any of our cycles doses is taken only in the pose in which it lands, even where a step makes it on the face. Some have a form that is lower by 0.2 to about 2 eV, so such a step can be far too slow.", "rates": "Harmonic transition-state theory, on the adsorbates' own modes less a saddle's lowest, with those under 50 cm⁻¹ raised to that, and ideal gases with their full entropy. There's no tunnelling, and equivalent paths count once. Diffusion and a molecule's landing in its adsorbed state are assumed to have no barrier. An atom joins or leaves a solid, with no barrier, as a bare adatom. On a flat face a lone one usually lies well above the solid, so the last ligand may leave more easily at a real step or island. A metal atom can also do so with one of the face's O, as at a kink, and in a further run with one halogen. Either can give etching, which may or may not be real. Where DFT's layers of a compound film's own elements, or of Al or Zn, gather into islands, atoms also pass straight between those and the solids, which can speed etching as well as growth, though a step's values are a lone adatom's. Other atoms first have to leave theirs.", "simulation": "Our own mean-field rate equations, with 15 sites a nm² and nothing fitted to measurements, ran from the clean face for up to 100 cycles. Residues can go on building up for thousands, so even a growth that isn't marked as still changing may later fall, or stop. By-products never return, one with a metal, Si or B but no C or H leaves no faster than its vapour pressure in that functional allows (where it isn't also a reactant, and the calculated solids and 100 Pa of O2 can make it up; RPBE's is often many powers of ten above the others', and can give false etching), and the face keeps its structure. In a cycle, residues stay on top and block the face, and a solid that their chemical potentials favour is only noted. The precursor was also run by itself, on the steps that all its cycles on this face share, and once more with its metal's carbides, nitrides, oxides and phosphides free to grow and one atomic layer of the film within reach. Any carbon of its own can also become graphite, with no barrier, in a third such run, and in no other. In those three its own O, and its N except on a nitride, are crowded as its other fragments are. No other solid has a surface of its own, so the model can miss the growth of an oxide that ends a real window. The cycles ended sooner only where they repeated exactly, or were very slow to integrate. Any others are marked as still changing if their deposit varied by over 5% plus 0.005 atoms a nm² in the last 30, unless they swing. A swing's mean can depend on the time steps. Bare foreign adatoms that are under 1e-20 a site name no solid, unless the face also holds islands of them, or bare carbon chains.", "crowding": "A fragment's binding weakens as in DFT's layers of it, or of one with the same two or more atoms other than H, and steeply beyond the densest, which a small cell can make too sharp for a large ligand. Any other, and NH3, is raised by the layer's spreading pressure times its van der Waals footprint, and if it's volatile by at most its binding. Any attraction in DFT's layers is left out, unless single atoms gather into islands. A gas with a calculated vapour pressure counts as volatile above 1e-4 Pa, a sharp switch that can itself start or stop the growth. Only this cycle's own layers lend their curves, so another cycle on this face may crowd the same fragment differently. A molecule that may lie on top of the layer takes almost no room, so one that evaporates slowly can pile up past a layer. A metal complex's saddle is raised as its reactants are, and any other by the mean of its two sides. There are no hydrogen bonds between unlike species, so NH3 and H2O are hindered too much. In 5678 of our rev-vdW-DF2 calculations of a fragment or a saddle in a layer of another, made after this rule was chosen, the mean rise was 0.52 eV, and 0.80 eV by this rule, whose mean error was 0.50 eV (77% of the rises' mean size). 40% of those layers were of O, CO, Cl or F, and 75% on pure metals. A full layer can jam, since a step's products need their whole size in it, which can give a false lack of growth. Growth can be very sensitive to those sizes: making one residue 7% smaller cut one cycle's a hundredfold, and giving fragments that differ only in H their own sizes, in place of one, moved some onsets by over 200 K, in several functionals alike. The model also assumes that H crowds only H, that bare metal atoms crowd only each other, that a co-reactant's own O, N, halogen, Si, B, Al or Zn species crowd only each other (but for O beside a halide or oxide precursor), and that all the rest crowd each other. In DFT's layers those groups do crowd each other. The assumption stands in for a real layer's defects and for reactions on top of it, so the groups' amounts can add up to more than a real face holds. One further run has a single group."}, "checks_against_measurements": ["This model missed our pass mark against published processes (70% of each outcome right, and temperatures within 50 K, better than guessing their median and 75% in order). So did an earlier version, whose cases guided its changes. It ran at its own doses, on flat faces, and is fitted to no case, but wasn't built blind to any. Growth counted, self-limited or not, at any temperature that the paper tried, unless one foreign solid stayed favoured. The figures are rev-vdW-DF2's. Its new cases are too few for a pass. Of 6 processes that grew the metal, it grew it in 3, but all of those are just old cases with one more dose. In 6 that grew an oxide or a nitride, it grew no metal, but nothing else either. For 7 precursors, its temperatures of decomposition were a mean 219 K from the published ones (42% of the absolute temperature; +162 K with its sign), or 120 K (23%; +40 K) if their carbon can become graphite, against 85 K for guessing their median. Many of the published ones are only upper bounds, and one is disputed. On the old cases, which are no test of the changes, it grew the metal in 19 of the 24 that did (RPBE in 4, and rev-vdW-DF2 in 2 if every adsorbate crowds every other), and wrongly in 3 of the 11 that didn't. It was off by 78 K (16%; +58 K) in 18 lowest reported temperatures of growth, against 47 K for guessing, and by 267 K (50%; +255 K) in 8 of decomposition, or 126 K (24%; +37 K) with graphite, against 86 K. Temperatures outside 50 to 650 °C count as those ends, and without graphite 9 of the 15 precursors didn't decompose below 650 °C. Most of the processes that grew the metal burn the ligands of Ru, Rh or Ir, and none confirms the model's growth from a chloride, or of a silicide or an aluminide.", "The model also missed our pass mark on published processes for Co, Cu, Ni, Pt, W and four nitrides, with no silicide or aluminide among them. They were listed beforehand, but the model was then changed after runs on closely related cycles, and a few weren't calculated. In rev-vdW-DF2 it grew the metal in 13 of 15 that did (7 if every adsorbate crowds every other, and 4 in RPBE), though two of those were only a Cu precursor's own decomposition. The count stayed at 13 until more of nitrogen's steps were added, which made it 14, but that came after these results had been seen, so the gain is no test. It grew the metal in just 2 of 12 more that had been set aside as poorer tests. It grew a conducting nitride in 2 of 10 that did, and only from 450 °C. Of 28 that gave an oxide, another nitride or nothing, it wrongly grew the conductor in 11 (4 with that crowding), and nothing in 14. With O₂ or O₃ as the only co-reactant, all 12 processes of Co, Cu, Ni and W really gave oxides, but it gave the metal in 7. It was off by a mean 122 K (23% of the absolute temperature; +89 K with its sign) in 11 lowest reported temperatures of growth, most of all on the nitrides, against 79 K for guessing their median. In 11 temperatures of decomposition, many only bounds and none on Cu or Ni, it was off by 264 K (51%; +264 K), or 135 K (26%; +84 K) with graphite, against 66 K. Those figures count as 650 °C the 2 that didn't grow below that, and the 7 that didn't decompose (1 with graphite).", "Against the tabulated enthalpies of 26 whole reactions of 12 precursors (halides, carbonyls and RuO₄), for each molecule of precursor, the mean absolute error was 1.57 eV (47% of the mean size) in rev-vdW-DF2, 1.59 (47%) in r²SCAN+rVV10, 1.94 (57%) in optB88-vdW and 1.76 (52%) in RPBE. Every one was too far uphill in every method, so the methods' spread doesn't show this error. VASP repeated three of them in all but RPBE, and was a further 0.05 to 0.36 eV uphill (2% to 13% of the error). In rev-vdW-DF2, 93 differences between them of over 0.3 eV (5.1 on average) were 15% off, and 95% had the right sign. So rev-vdW-DF2 missed our pass mark (0.5 eV and 15%). For 3 that burn two precursors' ligands, the mean absolute error was 5.53 eV (8.9% of the mean size) in rev-vdW-DF2, 4.46 (7.1%) in r²SCAN+rVV10, 5.67 (9.1%) in optB88-vdW and 4.88 (7.8%) in RPBE. So rev-vdW-DF2 missed our pass mark (the same).", "Against 15 barriers of small molecules on Ru, Rh, Ir and NiAl, derived from measurements (three are those of functionals that match molecular beams, one of them RPBE), the mean absolute error was 0.41 eV (46% of the mean size) in rev-vdW-DF2, 0.50 (55%) in r²SCAN+rVV10, 0.35 (39%) in optB88-vdW and 0.16 (18%) in RPBE. On average rev-vdW-DF2 put the 7 from the gas 0.56 eV (77%) too low, the 5 splittings on the surface 0.29 eV (31%) too low and the 3 recombinations 0.28 eV (22%) too high. In rev-vdW-DF2, 29 differences between them of over 0.2 eV (0.87 on average) were 58% off, and 86% had the right sign. So rev-vdW-DF2 missed our pass mark (0.2 eV and 25%, with differences under 50% off and 85% right in sign). RPBE met it. Trends between faces are barely tested. No measured case had a halogen, a precursor or a large ligand, or was on Mo or a silicide.", "Against 9 binding energies of H, O and small molecules on Ru, Rh and Ir, derived from measurements, the mean absolute error was 0.33 eV (29% of the mean size) in rev-vdW-DF2, 0.49 (43%) in r²SCAN+rVV10, 0.33 (29%) in optB88-vdW and 0.29 (25%) in RPBE. In rev-vdW-DF2, all of them were too strong. RPBE's error is mostly that of NH₃ and two alkanes, which it binds too weakly or not at all. In rev-vdW-DF2, 7 differences between them of over 0.2 eV (0.61 on average) were 25% off, and 100% had the right sign. So rev-vdW-DF2 missed our pass mark (0.2 eV and 25%, with differences under 50% off and 85% right in sign). Trends between faces are barely tested. No measured case had a halogen, a precursor or a large ligand, or was on Mo or a compound."], "this_network": {"fragments": 26, "steps": {"with a saddle": 25, "with no saddle on their lowest proposed path": 2, "with an estimated top": 1, "dropped, since a fragment of theirs falls apart by itself": 2}, "layers": 6}, "how_steps_are_given": "Each functional's list is the reaction energy and the barrier (electronic, in eV), and log10 of the rate constant per second at 200, 300 and 400 °C. All are for the bare face, and count from reactants that lie apart, so crowding changes them. A rate is the constant times each reactant's coverage, and a landing's is for one site at its dose's pressure. The bonds and the prefactor are rev-vdW-DF2's, and the prefactor goes with the electronic barrier at 300 °C. The lists of fastest steps rank only scissions, chosen transfers and desorption, and not additions or most other reverse steps, which may be faster.", "cycle": {"simulation": "rev-vdW-DF2's at 75 °C", "outcome": "unlimited growth, with solid Co3O4 favoured", "its last cycle's balance for each Co atom, to two figures, without traces but with side reactions, which an endless supply of gas can make huge": "CoH(PF3)4(g) → Co(s) + 4 PF3(g) + 0.49 H2(g) + 0.052 HF(g)", "route": "One closed route along that cycle's net flows, for one unit of Co. Others run beside it, so its net reaction needn't be the balance. On balance this route takes up no H2O.", "net": {"reaction": "CoH(PF3)4(g) → Co(s) + 4 PF3(g) + 1/2 H2(g)", "electronic energy, and free energy at 200, 300 and 400 °C with each gas at 1 bar, in eV": {"rev-vdW-DF2": [2.09, -0.84, -1.39, -1.93], "r²SCAN+rVV10": [2.85, -0.08, -0.63, -1.17], "optB88-vdW": [2.04, -0.89, -1.44, -1.98], "RPBE": [1.43, -1.5, -2.05, -2.58]}, "agreement": "The functionals agree on the sign at 300 °C, where they differ by up to 1.42 eV, or 103% of its mean size.", "by_other_methods": {"about": "Enthalpy at 298 K, partly from measurement. The gases and the solid's free atoms are in each method, in Gaussians, with rev-vdW-DF2's vibrations. The atoms condense by their elements' measured enthalpies of sublimation (CRC Handbook, 2000), and a compound forms from its elements in rev-vdW-DF2. It has no spin–orbit coupling, whose lowering of a heavy atom would put deposition further downhill. No rate or simulation uses it. Against the tabulated enthalpies of 12 reductions of gaseous halides and oxides by H₂, the mean absolute error was 0.46 eV (20% of the mean size) in ωB97M-V, 0.55 (23%) in ωB97M(2) and 0.35 (15%) in CCSD(T). So ωB97M-V missed our pass mark (0.5 eV and 15%). On the 26 reactions by which the slabs' methods were checked, the mean absolute error was 0.72 eV (21% of the mean size) in ωB97M-V, 0.85 (25%) in ωB97M(2) and 0.32 (9.4%) in CCSD(T). On the 3 that burn ligands, the mean absolute error was 1.68 eV (2.7% of the mean size) in ωB97M-V, 1.68 (2.7%) in ωB97M(2) and 0.32 (2.1%) in CCSD(T) (on the 1 that gave a value). No scored case had Rh or Ir. The double hybrid ωB97M(2) can break down on Ni and Co complexes: it gives 4.0 eV for Ni(CO)4 → Ni + 4 CO, over twice CCSD(T)'s 1.9. No scored case had Co.", "enthalpy_at_25_°C_eV": {"ωB97M-V": 0.78, "ωB97M(2)": 4.07}}}, "doses": [{"dose": "CoH(PF3)4", "sum": "CoH(PF3)4(g) → Co(s) + 4 PF3(g) + 1/2 H2(g)", "steps": [{"step": "CoH(PF3)4(g) → CoH(PF3)4*", "rev-vdW-DF2": [-0.56, 0.0, 3.6, 3.5, 3.0], "r²SCAN+rVV10": [-0.76, 0.0, 3.6, 3.6, 3.5], "optB88-vdW": [-0.78, 0.0, 3.6, 3.6, 3.5], "RPBE": [0.36, 0.36, -5.4, -4.5, -3.8]}, {"step": "CoH(PF3)4* → Co(PF3)4* + H*, with no saddle by assumption", "note": "Many starts of CoH(PF3)4* fell apart as they relaxed on the learned potential PET-MAD, so the simulation lets it split and rejoin with no saddle, beside any path that has one. DFT didn't test that.", "reaction_energy_eV": {"rev-vdW-DF2": -0.72, "r²SCAN+rVV10": -1.08, "optB88-vdW": -0.59, "RPBE": 0.84}}, {"step": "Co(PF3)4* → Co(PF3)3* + PF3*", "rev-vdW-DF2": [-1.74, 0.55, 7.6, 8.5, 9.2], "r²SCAN+rVV10": [-1.83, 0.74, 5.5, 6.9, 7.8], "optB88-vdW": [-1.69, 0.6, 7.0, 8.1, 8.9], "RPBE": [-1.85, 0.78, 5.1, 6.5, 7.5], "bonds_at_the_saddle": "Co–P 2.83 Å", "log10_prefactor": 13.3}, {"step": "Co(PF3)3* → Co(PF3)2* + PF3*", "rev-vdW-DF2": [-0.19, 0.36, 8.6, 9.3, 9.7], "r²SCAN+rVV10": [-0.03, 0.42, 7.9, 8.7, 9.3], "optB88-vdW": [-0.18, 0.38, 8.4, 9.1, 9.6], "RPBE": [-0.28, 0.47, 7.5, 8.3, 8.9], "bonds_at_the_saddle": "Co–F 2.64 Å", "log10_prefactor": 12.5}, {"step": "Co(PF3)2* → Co(PF3)* + PF3*", "note": "In DFT further bonds parted beyond its top.", "rev-vdW-DF2": [-0.12, 0.19, 10.9, 11.2, 11.4], "r²SCAN+rVV10": [-0.13, 0.14, 11.4, 11.6, 11.8], "optB88-vdW": [-0.1, 0.22, 10.6, 10.9, 11.2], "RPBE": [-0.32, 0.16, 11.1, 11.4, 11.6], "bonds_at_the_saddle": "Co–P 2.86 Å", "log10_prefactor": 12.8}, {"step": "Co(PF3)* → Co* + PF3*", "note": "Its lowest proposed path had no saddle. Any further barrier is the height of a pose on that path over the lowest one.", "rev-vdW-DF2": [-0.09, 0.0, 12.6, 12.5, 12.5], "r²SCAN+rVV10": [-0.09, 0.0, 12.4, 12.4, 12.3], "optB88-vdW": [-0.09, 0.0, 12.7, 12.6, 12.5], "RPBE": [-0.2, 0.0, 13.0, 12.9, 12.8], "log10_prefactor": 12.5}, {"step": "PF3* → PF3(g)", "times": "4", "rev-vdW-DF2": [1.5, 1.5, 1.5, 4.0, 5.8], "r²SCAN+rVV10": [1.77, 1.77, -1.5, 1.6, 3.8], "optB88-vdW": [1.48, 1.48, 1.6, 4.1, 5.9], "RPBE": [0.85, 0.85, 8.3, 9.7, 10.6], "log10_prefactor": 17.2}, {"step": "2 H* → H2*, with no saddle by assumption", "times": "1/2", "note": "Many starts of H2* fell apart as they relaxed on the learned potential PET-MAD, so the simulation lets it split and rejoin with no saddle, beside any path that has one. DFT didn't test that.", "reaction_energy_eV": {"rev-vdW-DF2": 0.81, "r²SCAN+rVV10": 0.94, "optB88-vdW": 0.78, "RPBE": 0.78}}, {"step": "H2* → H2(g)", "times": "1/2", "rev-vdW-DF2": [0.29, 0.29, 11.6, 12.0, 12.3], "r²SCAN+rVV10": [0.34, 0.34, 11.0, 11.6, 11.9], "optB88-vdW": [0.22, 0.22, 12.4, 12.7, 12.9], "RPBE": [0.02, 0.02, 13.0, 13.1, 13.1], "log10_prefactor": 14.6}, {"step": "Co* → Co(s)", "reaction_energy_eV": {"rev-vdW-DF2": -1.03, "r²SCAN+rVV10": -0.95, "optB88-vdW": -0.98, "RPBE": -0.94}}]}]}, "competing_reactions": {"fastest_steps_of_each_reactant_and_ligand": {"CoH(PF3)4*": [{"step": "CoH(PF3)4* → Co(PF3)4* + H*, with no saddle by assumption", "values": "as above"}, {"step": "CoH(PF3)4* → CoH(PF3)4(g)", "rev-vdW-DF2": [0.56, 0.56, 12.2, 13.1, 13.1], "r²SCAN+rVV10": [0.76, 0.76, 10.1, 11.3, 12.1], "optB88-vdW": [0.78, 0.78, 9.9, 11.1, 12.0], "RPBE": [-0.36, 0.0, 13.0, 13.1, 13.1], "log10_prefactor": 18.0}, {"step": "CoH(PF3)4* → Co(PF3)4* + H*", "rev-vdW-DF2": [-0.72, 0.32, 10.6, 11.0, 11.3], "r²SCAN+rVV10": [-1.08, 0.26, 11.2, 11.5, 11.8], "optB88-vdW": [-0.59, 0.31, 10.7, 11.1, 11.4], "RPBE": [0.84, 0.99, 3.1, 4.6, 5.7], "bonds_at_the_saddle": "Co–H 1.84 Å", "log10_prefactor": 13.8}], "H2O*": [{"step": "H2O* → H2O(g)", "rev-vdW-DF2": [0.44, 0.44, 10.8, 11.4, 11.8], "r²SCAN+rVV10": [0.55, 0.55, 9.6, 10.4, 11.0], "optB88-vdW": [0.45, 0.45, 10.7, 11.3, 11.7], "RPBE": [0.05, 0.05, 13.0, 13.1, 13.1], "log10_prefactor": 15.3}, {"step": "H2O* + F* → HF* + OH*", "rev-vdW-DF2": [0.21, 0.21, 10.7, 10.8, 10.9], "r²SCAN+rVV10": [0.37, 0.41, 8.3, 8.9, 9.3], "optB88-vdW": [0.24, 0.24, 10.5, 10.7, 10.8], "RPBE": [0.13, 0.28, 9.7, 10.0, 10.2], "bonds_at_the_saddle": "O–H 1.31 Å, H–F 1.08 Å", "log10_prefactor": 12.7}, {"step": "H2O* + O* → 2 OH*", "rev-vdW-DF2": [-0.37, 0.29, 10.0, 10.3, 10.6], "r²SCAN+rVV10": [-0.84, 0.11, 11.9, 11.9, 11.9], "optB88-vdW": [-0.37, 0.28, 10.1, 10.4, 10.6], "RPBE": [-0.16, 0.4, 8.8, 9.4, 9.7], "bonds_at_the_saddle": "O–H 1.42 Å, H–O 1.09 Å", "log10_prefactor": 12.9}], "PF3*": [{"step": "PF3* → PF2* + F*", "rev-vdW-DF2": [0.04, 1.02, 2.2, 4.1, 5.4], "r²SCAN+rVV10": [-0.1, 1.09, 1.4, 3.4, 4.8], "optB88-vdW": [0.06, 1.04, 2.0, 3.9, 5.2], "RPBE": [0.24, 1.2, 0.3, 2.5, 4.0], "bonds_at_the_saddle": "P–F 2.15 Å", "log10_prefactor": 13.0}, {"step": "PF3* → PF3(g)", "values": "as above"}]}, "the_precursor_alone": {"about": "One dose and purge of the precursor on the clean face at 400 °C, in rev-vdW-DF2's simulation.", "gases_given_off_less_taken_up_per_nm2": {"PF3(g)": 380, "CoH(PF3)4(g)": -96, "H2(g)": 43, "HF(g)": 9.2}, "left_on_each_nm2": {"P*": 3.2, "F*": 0.34}, "one_of_its_routes": "CoH(PF3)4(g) → Co(s) + 4 PF3(g) + 1/2 H2(g)", "steps": [{"step": "CoH(PF3)4(g) → CoH(PF3)4*", "values": "as above"}, {"step": "CoH(PF3)4* → Co(PF3)4* + H*, with no saddle by assumption", "values": "as above"}, {"step": "Co(PF3)4* → Co(PF3)3* + PF3*", "values": "as above"}, {"step": "Co(PF3)3* → Co(PF3)2* + PF3*", "values": "as above"}, {"step": "Co(PF3)2* → Co(PF3)* + PF3*", "values": "as above"}, {"step": "Co(PF3)* → Co* + PF3*", "values": "as above"}, {"step": "PF3* → PF3(g)", "times": "4", "values": "as above"}, {"step": "2 H* → H2*, with no saddle by assumption", "times": "1/2", "values": "as above"}, {"step": "H2* → H2(g)", "times": "1/2", "values": "as above"}, {"step": "Co* → Co(s)", "values": "as above"}]}, "by_thermodynamics": {"about": "Each reactant's most favourable overall reaction by itself or with the film, whatever its rate, among the calculated solids and this network's gases, by rev-vdW-DF2's free energy at 300 °C.", "CoH(PF3)4": {"reaction": "CoH(PF3)4(g) → 1/3 Co2P(s) + 1/3 Co(s) + 11/3 PF3(g) + HF(g)", "electronic energy, and free energy at 200, 300 and 400 °C with each gas at 1 bar, in eV": {"rev-vdW-DF2": [1.97, -1.01, -1.58, -2.14], "r²SCAN+rVV10": [2.84, -0.13, -0.7, -1.27], "optB88-vdW": [2.02, -0.96, -1.53, -2.09], "RPBE": [1.36, -1.61, -2.18, -2.75]}, "agreement": "The functionals agree on the sign at 300 °C, where they differ by up to 1.48 eV, or 99% of its mean size."}, "H2O": "none"}, "decomposition_in_the_gas": {"method": "Single points in Gaussian bases in our DFT code, on PBE0-D3(BJ) structures, for the single steps that a search with the learned potential OrbMol-v2 found likeliest. Saddles have transition-state theory's rates, and bonds that break without one a ceiling, from rejoining at every collision. The rates are for 10 Pa of the vapour in 100 Pa of N2, and are forward ones alone, so less is lost where the products rejoin. Surfaces, chains and routes of several steps aren't counted, and can be far faster. Against 5 measured rates of silanes' and aluminium alkyls' eliminations at high pressure, the rates were off by a mean factor of 18.1 in ωB97M-V, 19.8 in PBE0-D3(BJ) and 86.0 in r²SCAN-D4. As free-energy barriers, in ωB97M-V, 8 differences between them of over 0.2 eV (0.68 on average) were 29% off, and 100% had the right sign. So ωB97M-V missed our pass mark (tenfold, with differences under 50% off and 85% right in sign). No transition metal's rate was checked, nor the slowing at low pressure. These rates aren't in the simulation.", "CoH(PF3)4": {"fastest_at_400_°C": "CoH(PF3)4 → CoH(PF3)3 + PF3", "log10 of a ceiling on the calculated channels' forward rate per second at 200, 300 and 400 °C": {"ωB97M-V": [-0.3, 3.3, 5.7], "PBE0-D3(BJ)": [-1.5, 2.3, 5.0], "r²SCAN-D4": [-3.6, 0.6, 3.5], "ωB97M(2)": [-6.0, -1.4, 1.8], "CCSD(T)": [-2.4, 1.6, 4.3]}}, "H2O": {"fastest_at_400_°C": "H2O → OH + H", "log10 of a ceiling on the calculated channels' forward rate per second at 200, 300 and 400 °C": {"ωB97M-V": [-45.4, -36.0, -29.4], "PBE0-D3(BJ)": [-44.1, -35.0, -28.5], "r²SCAN-D4": [-44.1, -34.9, -28.5], "ωB97M(2)": [-45.7, -36.3, -29.6], "CCSD(T)": [-45.7, -36.3, -29.6]}}}}, "simulated_growth": {"about": "Simulated every 25 °C. Growth is the metal's atoms a nm² in the last cycle, and counts from 0.15. It's unlimited, as in chemical vapour deposition, if it's over 30 or if a dose of the precursor by itself still deposits over a quarter as much after 200 to 1,900 s of it, on the shared steps, which lack any traps or routes that this cycle's add. That deposit may then still be changing, by tenfold or more. What one reactant deposits otherwise is named at about that share, and etching is a net loss of the metal. Such rates assume an endless supply of gas. Self-limited growth needn't be saturated, since the cycle may clear the residues that stop a reactant by itself. A window is where growth is self-limited, the metal's share of the deposit is within 9 at.% of the film's, the precursor doesn't go on depositing with its residues, and no foreign solid is named. One is named only if it's favoured at the end of every dose (in unlimited growth, of the precursor's), among the elements and the incomplete set of compounds, nearly all binary, that were calculated. The face also has to hold over one atom a nm² of each of its foreign elements, even if only in whole ligands, so a solid may be favoured within a window too. Of several, the one that gains most for each of its atoms is named, though another may be more stable. All four functionals put every checked deposition from a halide, a carbonyl or RuO4 too far uphill, by about half of its enthalpy's mean size, so a lack of growth, or etching, may be false even where they agree.", "doubt": "With no Hubbard U, rev-vdW-DF2 forms CoO from its elements with a static energy of -1.58 eV, 32% less in size than r²SCAN+rVV10's -2.33, so it may miss an oxide. Growth counts as self-limited at 500 to 575 °C in rev-vdW-DF2; 650 °C in r²SCAN+rVV10, though it's unlimited at a lower temperature. Only thresholds tell the two apart, so it may still rise in step with the dose.", "rev-vdW-DF2": {"outcomes": {"50 °C": "no growth of Co, with solid Co2P favoured", "75 to 200 °C": "unlimited growth, with solid Co3O4 favoured", "225 to 475 °C": "unlimited growth, with solid Co3O4 favoured; the precursor by itself deposits more if its residues can form Co2P", "600 °C": "unlimited growth, with solid Co3O4 favoured; the precursor by itself deposits more if its residues can form Co2P", "625 to 650 °C": "unlimited growth, with solid Co2P favoured; the precursor by itself deposits more if its residues can form Co2P"}, "°C": [100, 150, 200, 250, 300, 350, 400], "Co in a cycle": [0.27, 0.41, 0.66, 0.92, 1.1, 1.3, 1.5], "Co from the precursor alone": [1.2, 4.2, 3.6, 1.1, 1.2, 1.3, 1.4], "the same if its residues can form solids": [0.036, 0.59, 2.0, 5.6, 18, 44, 94], "still_changing_in_the_last_cycle": "75 to 250 and 525 to 650 °C", "at_50_°C_where_the_cycles_give_no_growth": {"left_on_each_nm2": {"O*": 9.4, "P*": 2.9, "PF3*": 1.9, "H*": 1.1}, "most_limiting_step": "PF3* → PF3(g), in the dose and purge of CoH(PF3)4. Its barrier on the bare face is 1.50 eV. Made ten times faster both ways, it raises the growth a few cycles later from 0.12 to 0.23, the most of 14 tried that pile up no residue. Over the last 20 of 200 more cycles the mean growth is 0.2 with that haste, and 0.12 without."}}, "r²SCAN+rVV10": {"outcomes": {"50 to 150 °C": "no growth of Co, with solid Co3O4 favoured", "175 to 200 °C": "self-limited growth, with solid Co3O4 favoured", "225 to 275 °C": "self-limited growth, with solid Co2P favoured", "300 to 500 °C": "unlimited growth, with solid Co3O4 favoured", "525 to 575 °C": "unlimited growth, with solid Co3O4 favoured; the precursor by itself deposits more if its residues can form Co2P", "600 to 625 °C": "unlimited growth, with solid Co2P favoured; the precursor by itself deposits more if its residues can form Co2P", "650 °C": "self-limited growth, with solid Co2P favoured; the precursor by itself deposits more if its residues can form Co2P"}, "°C": [100, 150, 200, 250, 300, 350, 400], "Co in a cycle": [0.026, 0.1, 0.58, 1.2, 0.79, 1.2, 1.5], "Co from the precursor alone": [0.026, 0.028, 0.036, 0.059, 0.29, 1.1, 2.1], "the same if its residues can form solids": [0.021, 0.028, 0.047, 0.07, 0.11, 0.21, 0.94], "still_changing_in_the_last_cycle": "100 and 225 to 650 °C", "earlier_cycles_that_did_grow_where_the_last_doesn't,_if_ten_or_more": {"150 °C": 16}, "at_150_°C_where_the_cycles_give_no_growth": {"left_on_each_nm2": {"O*": 7.1, "F*": 5.2, "P*": 2.2, "H*": 0.059}, "most_limiting_step": "Co(PF3)4* → Co(PF3)3* + PF3*, in the dose and purge of CoH(PF3)4. Its barrier on the bare face is 0.74 eV. Made ten times faster both ways, it raises the growth a few cycles later from 0.1 to 0.28, the most of 8 tried that pile up no residue. Over the last 20 of 200 more cycles the mean growth is 0.21 with that haste, and 0.096 without."}}, "optB88-vdW": {"outcomes": {"50 °C": "unlimited growth, with solid Co2P favoured", "75 to 200 °C": "unlimited growth, with solid Co3O4 favoured", "225 to 650 °C": "unlimited growth, with solid Co3O4 favoured; the precursor by itself deposits more if its residues can form Co2P"}, "°C": [100, 150, 200, 250, 300, 350, 400], "Co in a cycle": [0.33, 0.58, 1.1, 1.8, 2.5, 3.0, 3.3], "Co from the precursor alone": [2.9, 24, 68, 4.2, 3.0, 2.8, 1.5], "the same if its residues can form solids": [0.16, 3.8, 20, 72, 210, 530, 930], "still_changing_in_the_last_cycle": "75 to 100 and 150 to 650 °C"}, "RPBE": {"outcomes": {"50 to 300 °C": "no growth of Co", "325 to 500 °C": "no growth of Co, with solid Co3O4 favoured", "525 to 650 °C": "no growth of Co"}, "°C": [100, 150, 200, 250, 300, 350, 400], "Co in a cycle": [0, 0, 0, 0, 0, 0, 0], "Co from the precursor alone": [0, 0, 0, 0, 0, 0, 0], "at_400_°C_where_the_cycles_give_no_growth": {"left_on_each_nm2": {"O*": 9.4}}}, "rev-vdW-DF2, if every adsorbate crowds every other": {"50 to 75 °C": "no growth of Co", "100 to 225 °C": "no growth of Co, with solid Co2P favoured", "250 to 375 °C": "no growth of Co, with solid Co2P favoured; the precursor by itself deposits more if its residues can form Co2P", "400 to 475 °C": "no growth of Co, with solid CoP favoured; the precursor by itself deposits more if its residues can form Co2P", "500 to 650 °C": "no growth of Co, with solid Co2P favoured; the precursor by itself deposits more if its residues can form Co2P"}}, "one_simulated_cycle": {"about": "Cycle 100 of rev-vdW-DF2's simulation at 75 °C, on each nm². Only the largest amounts are given.", "doses": [{"dose": "CoH(PF3)4", "gases_given_off_less_taken_up": {"PF3(g)": 0.76, "CoH(PF3)4(g)": -0.2, "H2(g)": 0.041}, "left_after_its_purge": {"O*": 12, "P*": 4.7, "H*": 0.4, "PF*": 0.3, "F*": 0.055}}, {"dose": "H2O", "gases_given_off_less_taken_up": {"H2(g)": 0.056, "PF3(g)": 0.034, "HF(g)": 0.0093}, "left_after_its_purge": {"O*": 12, "P*": 4.7, "PF*": 0.29, "H*": 0.28, "F*": 0.056}}]}, "simulated_window_up_to_400_°C": {"rev-vdW-DF2": "none", "r²SCAN+rVV10": "none", "optB88-vdW": "none", "RPBE": "none", "agreement": "No functional has one.", "rev-vdW-DF2, if every adsorbate crowds every other": "none", "self-limited growth, without the window's other conditions": {"rev-vdW-DF2": "none", "r²SCAN+rVV10": "175 to 275 °C", "optB88-vdW": "none", "RPBE": "none"}}}